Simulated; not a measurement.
{"formula": "Ti2PS2", "space_group": "R-3m", "property": "electric field gradients and quadrupole couplings", "method": {"name": "r²SCAN+rVV10", "program": "dft", "known_error": "In our tests on 74 crystals, 83 quadrupole couplings of various elements lay typically 10% from the measured ones, and within 25% four times in five, though small ones can be far off."}, "notes": ["The gradients are for atoms at rest. Vzz is the tensor's principal value of largest size. A coupling is the size of eQVzz/h, for the isotope's tabulated quadrupole moment Q (Stone, IAEA, INDC(NDS)-0833, 2021)."], "caution": "Some of these results are doubtful; see the notes after them.", "values": {"sites": {"Ti": {"Vzz_1e21_V_per_m2": -0.75, "asymmetry": 0.0, "Vzz_axis": "along c", "isotope": "49Ti", "quadrupole_coupling_size_MHz": 4.48, "highest_NQR_line_MHz": 0.96}, "P": {"Vzz_1e21_V_per_m2": -1.68, "asymmetry": 0.0}, "S": {"Vzz_1e21_V_per_m2": -0.91, "asymmetry": 0.0, "isotope": "33S", "quadrupole_coupling_size_MHz": 1.52, "highest_NQR_line_MHz": 0.762}}}, "structure": {"cell": {"a": 3.444, "c": 25.898}, "sites": [["Ti", "6c", 0, 0, 0.3905], ["P", "3a", 0, 0, 0], ["S", "6c", 0, 0, 0.2227]], "relaxed_in": "r²SCAN+rVV10", "starting_structure": "a calculated one from the Alexandria database"}, "ground_state": {"method": "r²SCAN+rVV10", "program": "dft", "energy_above_hull_meV_per_atom": 73, "magnetic_order": "none"}, "notes_on_the_results": {"notes": ["At P and S, a coarser mesh of k-points may change the gradient by up to a quarter, or by 0.04 × 10²¹ V/m² where it is small."]}, "run_times": {"this_property": ["r²SCAN+rVV10 single point with electric field gradients, 2 runs (5 atoms): 6 s (2,700 k-points) and 10 s (5,488 k-points) on 16 vCPUs (AMD EPYC)."]}}